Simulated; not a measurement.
{"formula": "K3LaPu2S6", "space_group": "C2/m", "property": "magnetic ordering temperature, exchange couplings and magnons", "method": {"name": "r²SCAN+rVV10 fit to collinear orders' energies, with a classical Monte Carlo", "program": "The DFT code and UppASD 6.0.2", "known_error": "Our tests had too few crystals with such spins to give its error."}, "notes": ["These values belong to the calculated collinear order, which may well not be the real one, and another order would have others.", "The couplings are from the energies of collinear orders, with the relaxed crystal held. 16 runs were made, in cells of up to 24 atoms. The k-meshes have 30 to 63 points.", "The Curie–Weiss temperature is much rougher than an ordering temperature, and can have the wrong sign where couplings compete.", "With the same couplings, quantum spins S would have mean-field and Curie–Weiss temperatures (S + 1)/S times as large as these classical ones.", "The remaining notes are on the crystal's structure and ground state.", "A partly filled 5f shell has several states in r²SCAN, and a calculation can end in one that is up to 0.1 eV per atom above the lowest, with another gap and another ranking of the magnetic orders.", "r²SCAN puts the filled 5f levels of plutonium too high and the empty ones too low, so the real gap may be much wider than r²SCAN's.", "r²SCAN+rVV10 can choose the wrong magnetic order, or give one to a crystal that really has none."], "caution": "Some of these results are doubtful; see the notes after them.", "values": {"curie_temperature_K": null}, "structure": {"cell": {"a": 7.272, "b": 12.514, "c": 7.629, "beta": 108.52}, "sites": [["K", "2a", 0, 0, 0], ["K", "4g", 0, 0.3345, 0], ["La", "2d", 0, 0.5, 0.5], ["Pu", "4h", 0, 0.1668, 0.5], ["S", "4i", 0.2289, 0, 0.7079], ["S", "8j", 0.2396, 0.3295, 0.7084]], "relaxed_in": "r²SCAN+rVV10", "starting_structure": "a calculated one from the Alexandria database"}, "ground_state": {"method": "r²SCAN+rVV10", "program": "dft", "energy_above_hull_meV_per_atom": 1, "magnetic_order": "ferromagnetic", "kind_of_order_is_decided_in_this_method": false}, "notes_on_the_results": {"notes": ["Because of the f moments of Pu, none of the figures below is given as a value.", "They are fitted to E = −Σ J e·e over pairs of unit vectors, so a positive J favours parallel spins. There are 7 couplings, out to 8.3 Å, which take in those of longer bonds. Of the couplings, 2 are too small to tell from none, and taken as none. The fit misses the energies by 0.03 meV per spin, where those energies span 6.7 meV per spin. The spins are Pu 5.0 μB, by the orders' net moments. Spin–orbit coupling is left out, and the functional describes the f moments of Pu badly, so what follows may be far from the truth.", "The chief couplings in meV, each with the first atom's number of such neighbours: Pu–Pu +4.09 (1 at 4.19 Å), +0.90 (2 at 4.19 Å), −0.18 (4 at 7.24 Å), −0.56 (2 at 7.27 Å), +0.75 (1 at 8.34 Å).", "All of one atom's couplings add up to: Pu +4.80 meV.", "Cooled in UppASD, the model ends in a spiral or canted state, 0.64 meV per spin below this order. That gain is 21.1% of the cooled state's energy. In that state the Pu–Pu pairs at 4.19 Å that are parallel in this order have a mean cosine of +0.45, and the Pu–Pu pairs at 7.27 Å that are parallel in this order have a mean cosine of −0.94.", "In a classical Monte Carlo (UppASD) the cooled state orders at 6.0 K, against 23 K in mean field. That state isn't the collinear order that was calculated. In one direction its order has next to no stiffness, since its layers or chains are hardly coupled or since couplings cancel, and a lone layer or chain of such spins never quite orders. So the Monte Carlo's figure is only an estimate: the temperature at which the order spreads across the finite sample that was simulated, or across one of its layers. Whether and where the real crystal orders would depend on its anisotropy and on quantum fluctuations, which are left out. The Curie–Weiss temperature is +19 K for these classical spins.", "The remaining notes are on the crystal's structure and ground state.", "The ground state's moments on plutonium are the spins alone, without the orbital moments that spin–orbit coupling brings. The real moments on plutonium, and their order, may be quite different, or they may vanish.", "The magnetic order is undecided, since the lowest states are too close to rank with confidence.", "The gap depends on the order: in r²SCAN+rVV10 and on the same k-points, another state, with opposed spins and no net moment, has a gap that is 0.20 eV wider."]}, "run_times": {"this_property": ["r²SCAN+rVV10 single point, 16 runs (spin-polarised): from 49 s to 17 min (both of those: 24 atoms, 32 k-points) on 16 vCPUs (Intel Xeon), summing to 62 min.", "UppASD, classical Heisenberg Monte Carlo temperature scan with the model's ground state (2 spins and 10 couplings per cell, supercells of some thousands of spins): 82 s on 16 vCPUs (AMD EPYC).", "Together these used 17 vCPU-hours."]}}